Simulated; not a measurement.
{"formula": "Mn2P", "space_group": "Pnma", "property": "magnetocrystalline anisotropy and orbital moments", "method": {"name": "r²SCAN with spin–orbit coupling, in the projected form, by second variation, summed by tetrahedra, without the spins' canting", "program": "dft", "known_error": "On 20 ferromagnetic metals in our tests, given their measured structures and orders, it had the measured easy direction for 16 and the anisotropy constant within a factor of two for 10, but another order can reverse its sign. r²SCAN has no unique form for spins that can tilt. On 60 random magnets with small cells, in the DFT code but with smearing, older PAW data and coarser k-meshes, the spin–orbit part in its multicollinear form, which we trust less, differed from the projected form's by a median of 21%, and had the other sign for 6."}, "notes": ["The anisotropy field is 2K/M, the magnetic hardness is √(K/μ₀M²), and the bound on the energy product is for a coercivity as large as that field.", "The anisotropy is for 0 K, and includes the dipolar energy. We haven't tested the orbital moments against measurements.", "An element's sites are numbered as they come in the structure.", "The remaining notes are on the crystal's structure and ground state.", "r²SCAN can give a metal moments that are too large, or that the real one lacks, and can choose the wrong order.", "r²SCAN's large moments on Mn made several metals' volumes over 5% too large in our tests."], "caution": "The crystal's structure or ground state is in some doubt; see the notes after the results.", "structure": {"cell": {"a": 6.092, "b": 3.322, "c": 7.111}, "sites": [["Mn", "4c", 0.0369, 0.25, 0.1644], ["Mn", "4c", 0.139, 0.25, 0.5637], ["P", "4c", 0.2605, 0.25, 0.8643]], "relaxed_in": "r²SCAN", "starting_structure": "a calculated one from the Open Quantum Materials Database"}, "values": {"anisotropy_constant_MJ_per_m3": 0.084, "anisotropy_energy_meV_per_magnetic_atom": 0.0095, "easy_axis": "b", "hard_axis": "c", "direction_is_clear_of_the_k_point_error": true, "anisotropy_field_T": 0.13, "magnetic_hardness_parameter": 0.2, "bound_on_the_energy_product_kJ_per_m3": 156, "spin_magnetisation_T": 1.65, "orbital_moments_μB": {"spins along b": {"Mn1": 0.024, "Mn2": 0.026}, "spins along a": {"Mn1": 0.024, "Mn2": 0.027}}}, "ground_state": {"method": "r²SCAN", "program": "dft", "energy_above_hull_meV_per_atom": 0, "magnetic_order": "ferromagnetic", "kind_of_order_is_decided_in_this_method": false}, "notes_on_the_results": {"notes": ["Spin–orbit coupling is added to the collinear state by second variation. In r²SCAN the spin moments within atomic spheres are Mn1 3.15, Mn2 2.01, P −0.12 μB.", "The easiest direction is b. Spins along a cost 0.0095 meV per magnetic atom more, and along c, the hardest, 0.0536. The barrier between the first two is K = 0.084 MJ/m³, to within about 0.007 from the k-points and how they are summed.", "In meV per magnetic atom, the energy along a less that along b is made of +0.0102 from spin–orbit coupling in second variation with smearing, −0.0010 from removing the smearing and +0.0004 from the dipolar fields between the atoms (without a sample's shape). Half the change in each element's spin–orbit energy is Mn +0.0113, P −0.0010. That splits what two elements cause together equally between them, and would add up to the first part if second order were exact.", "Orbital moments are means over a site's atoms, projected on orthogonalised (Löwdin) atomic orbitals, in second variation, and positive where parallel to the atom's spin.", "The dipolar part is summed over the spin density of the run without spin–orbit coupling. It leaves out each atom's field on itself, taking an atom to be all the points that lie nearest to it. With touching spheres as the atoms, it would be +0.0005 meV per magnetic atom, in place of +0.0004.", "In its projected form, r²SCAN sees the spin density only along the direction that is being tested, so a tilt of the spins away from that direction has no exchange field. Symmetry lets the spins cant when they lie along some of these directions. The projected form leaves out the energy of that canting, which can exceed the whole anisotropy, and reverse its sign.", "The finest k-mesh has 2,048 points. The directions' energies are summed on it by tetrahedra, which have no smearing but converge more slowly with the k-mesh. The density, the spin and orbital moments and the elements' shares have a Gaussian smearing of 0.1 eV. The PAW data and the cutoff, of 528 eV, are the defaults of the DFT code.", "The remaining notes are on the crystal's structure and ground state.", "The magnetic order is undecided, since the lowest states are too close to rank with confidence."]}, "run_times": {"this_property": ["r²SCAN single point (12 atoms, 256 k-points, spin-polarised): 64 s on 4 vCPUs (Intel Xeon).", "NumPy and SciPy, dipolar sum over the spin density: 11 s on 4 vCPUs (Intel Xeon).", "r²SCAN single point with force-theorem magnetic anisotropy, continued from the converged state (12 atoms, 256 k-points, 2,048-point k-mesh for the non-self-consistent bands, spin-polarised): 8.5 min on 4 vCPUs (Intel Xeon).", "Together these used 39 vCPU-minutes."]}}